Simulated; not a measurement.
{"title": "Zn dissolved in NiAl", "series": ["Guests in NiAl, on the Al site", "Guests in NiAl, on the Ni site", "Zn in intermetallic compounds, on a host atom's site"], "method": "Plane-wave PAW DFT in our DFT code, in a neutral periodic cell of the ideal crystal, of fixed size, at 0 K, with no zero-point energy or spin–orbit coupling. The learned potential PET-OMat-S 1.0 proposed starting structures, and gives none of the values. r²SCAN relaxed them with quicker settings: a 2×2×2 k-mesh, a smearing of 0.2 eV, coarser grids, larger cores for a host's late metals, and plane waves that fade out around 390 eV. r²SCAN's energies are single points at those structures, on a 6×6×6 mesh (interpolated from a coarser one) with that cutoff at 510 eV and a search for lower electronic and magnetic states, and are extrapolated from a smearing of 0.1 eV to none. PBEsol, RPBE and optB86b-vdW gave single points on the coarse mesh, with spin only where r²SCAN has moments and with those structures stretched to each one's own lattice, and take r²SCAN's correction for the mesh.", "definitions": "A solution energy is that of putting one guest atom in the crystal, and is positive where that costs energy. The guest comes from hexagonal close-packed Zn. A removed host atom goes to a reservoir at either of two limits. Each is where the host meets that pure element (face-centred cubic Ni; face-centred cubic Al) or, if that comes first, where the other element's vacancies cost nothing. Each method has its own limits, which are named as in r²SCAN. These are outer bounds, which ignore antisites, the host's other compounds and any that the guest would form. A relaxation volume is by how much the defect would swell a free crystal, from the cell's pressure. The strain energy is roughly what that swelling would take off the solution energy, and hasn't been taken off. A route's highest saddle includes the making of any vacancy, and so is its activation energy in equilibrium, along its easiest direction. Routes and sites that aren't listed aren't compared, and may be lower.", "known_errors": "These solution energies haven't been checked against measurements. In compounds, activation energies were on average 51% off the measured ones, and 9 of 10 were too high. That misses our mark for the values. In tests, a final mesh 1.6 times as dense moved 9 solution energies by 0.03 eV on average (0.9% of their size, and 0.06 eV at most). Cells of twice the size moved 15 solution energies by 0.05 eV on average (1.4% of their size, and 0.19 eV at most). VASP in our DFT code's place moved 9 solution energies by 0.01 eV on average (0.3% of their size, and 0.03 eV at most).", "doubts": ["Some of these results are doubtful; see the notes after them."], "host": {"name": "NiAl", "structure": "CsCl type", "space_group": "Pm-3m (221)", "r²SCAN lattice constants, Å": [2.864, 2.864, 2.864], "r²SCAN bulk modulus, GPa": 176, "supercell": "108 sites, at least 12.15 Å from their images", "formation energy, eV per atom": {"r²SCAN": -0.67, "PBEsol": -0.67, "RPBE": -0.64, "optB86b-vdW": -0.66}, "r²SCAN mean Bader charges, e": {"Ni": -1.94, "Al": 1.94}, "r²SCAN chemical potentials, in eV from the pure elements'": {"Ni-rich": {"Ni": 0.0, "Al": -1.34}, "Al-rich (where Ni vacancies cost nothing)": {"Ni": -1.06, "Al": -0.29}}}, "sites": {"on the Ni site": {"solution energy, eV": {"against pure Ni": {"r²SCAN": 1.41, "PBEsol": 1.42, "RPBE": 1.41, "optB86b-vdW": 1.45}, "Ni-rich": {"r²SCAN": 1.41, "PBEsol": 1.42, "RPBE": 1.41, "optB86b-vdW": 1.45}, "Al-rich (where Ni vacancies cost nothing)": {"r²SCAN": 0.35, "PBEsol": 0.3, "RPBE": 0.37, "optB86b-vdW": 0.38}}, "agreement": "r²SCAN, PBEsol, RPBE and optB86b-vdW put its value against pure Ni from 1.41 to 1.45 eV, a spread of 3% of r²SCAN's value.", "in r²SCAN": {"guest's nearest atoms' distances, Å": {"Al": [2.55, 2.55, 2.55, 2.55, 2.55, 2.55, 2.55, 2.55], "Ni": [2.85, 2.85, 2.85, 2.85, 2.85, 2.85]}, "guest's Bader charge, e": -1.06, "guest's Bader volume, Å³": 16.4, "guest's moment, μB": 0.0, "relaxation volume, Å³": 4.7, "those distances in the perfect crystal, Å": {"Al": [2.48, 2.48, 2.48, 2.48, 2.48, 2.48, 2.48, 2.48], "Ni": [2.86, 2.86, 2.86, 2.86, 2.86, 2.86]}, "guest's distance from the site, Å": 0.0, "largest move of a host atom, Å": 0.07, "strain energy of the fixed cell, eV": 0.01, "atoms around the guest (x y z from it, Å)": "Al -1.47 1.47 -1.47; Al -1.47 -1.48 -1.47; Al 1.47 1.48 -1.47; Al 1.47 1.47 1.47; Al 1.48 -1.48 -1.47; Al -1.47 1.47 1.47; Al 1.47 -1.47 1.47; Al -1.47 -1.48 1.47; Ni -2.85 0.00 0.00; Ni 0.00 0.00 -2.85; Ni 2.85 0.00 0.00; Ni 0.00 2.85 0.00; Ni 0.00 0.00 2.85; Ni 0.00 -2.85 0.00"}}, "on the Al site": {"solution energy, eV": {"against pure Al": {"r²SCAN": 0.84, "PBEsol": 0.79, "RPBE": 0.81, "optB86b-vdW": 0.79}, "Ni-rich": {"r²SCAN": -0.5, "PBEsol": -0.55, "RPBE": -0.46, "optB86b-vdW": -0.53}, "Al-rich (where Ni vacancies cost nothing)": {"r²SCAN": 0.55, "PBEsol": 0.56, "RPBE": 0.58, "optB86b-vdW": 0.54}}, "agreement": "r²SCAN, PBEsol, RPBE and optB86b-vdW put its value against pure Al from 0.79 to 0.84 eV, a spread of 6% of r²SCAN's value.", "in r²SCAN": {"guest's nearest atoms' distances, Å": {"Ni": [2.5, 2.5, 2.5, 2.5, 2.5, 2.5, 2.5, 2.5], "Al": [2.85, 2.85, 2.85, 2.85, 2.85, 2.85]}, "guest's Bader charge, e": 0.15, "guest's Bader volume, Å³": 11.5, "guest's moment, μB": 0.0, "relaxation volume, Å³": -0.3, "those distances in the perfect crystal, Å": {"Ni": [2.48, 2.48, 2.48, 2.48, 2.48, 2.48, 2.48, 2.48], "Al": [2.86, 2.86, 2.86, 2.86, 2.86, 2.86]}, "guest's distance from the site, Å": 0.0, "largest move of a host atom, Å": 0.02, "strain energy of the fixed cell, eV": 0.0, "atoms around the guest (x y z from it, Å)": "Ni 1.45 1.44 1.44; Ni -1.45 -1.45 -1.44; Ni 1.45 -1.44 1.44; Ni 1.45 -1.45 -1.44; Ni -1.45 -1.45 1.44; Ni -1.45 1.45 -1.44; Ni -1.45 1.45 1.44; Ni 1.45 1.45 -1.44; Al 0.00 0.00 -2.85; Al 0.00 0.00 2.85; Al 0.00 2.85 0.00; Al -2.85 0.00 0.00; Al 0.00 -2.85 0.00; Al 2.85 0.00 0.00"}}}, "compared": {"Ni-rich": {"lowest of these sites": {"r²SCAN": "Al site", "PBEsol": "Al site", "RPBE": "Al site", "optB86b-vdW": "Al site"}, "each route's highest saddle over the guest on its lowest site, eV": {"by Ni vacancies": {"r²SCAN": 5.78, "PBEsol": 5.74, "RPBE": 5.32, "optB86b-vdW": 5.53}, "by Al vacancies": {"r²SCAN": 3.02, "PBEsol": 2.87, "RPBE": 2.53, "optB86b-vdW": 2.62}}, "lowest of these routes": {"r²SCAN": "by Al vacancies", "PBEsol": "by Al vacancies", "RPBE": "by Al vacancies", "optB86b-vdW": "by Al vacancies"}}, "Al-rich (where Ni vacancies cost nothing)": {"lowest of these sites": {"r²SCAN": "Ni site", "PBEsol": "Ni site", "RPBE": "Ni site", "optB86b-vdW": "Ni site"}, "each route's highest saddle over the guest on its lowest site, or in a pair with a vacancy where that lies lower, eV": {"by Ni vacancies": {"r²SCAN": 2.87, "PBEsol": 2.71, "RPBE": 2.47, "optB86b-vdW": 2.56}, "by Al vacancies": {"r²SCAN": 4.34, "PBEsol": 4.31, "RPBE": 3.84, "optB86b-vdW": 3.9}}, "such a pair's depth under the lowest site, with its vacancy paid for and with no clusters, eV": {"on Ni sites": {"r²SCAN": 0.06, "PBEsol": 0.06, "RPBE": 0.06, "optB86b-vdW": 0.06}}, "lowest of these routes": {"r²SCAN": "by Ni vacancies", "PBEsol": "by Ni vacancies", "RPBE": "by Ni vacancies", "optB86b-vdW": "by Ni vacancies"}}}, "notes_on_the_results": {"doubts": ["The route by Ni vacancies has doubts, which its own record lists.", "The route by Al vacancies has doubts, which its own record lists."]}, "run_times": ["r²SCAN relaxation of the perfect supercell, in our DFT code (108 atoms): 32 s on 16 vCPUs (AMD EPYC).", "r²SCAN single points at the full cutoff, on the fine mesh with a search for lower electronic states, and on the coarse mesh, in our DFT code, 3 runs (108 atoms): 1,017 to 1,135 s each on 16 vCPUs (AMD EPYC).", "single points in PBEsol, RPBE, optB86b-vdW, in our DFT code, 3 runs (108 atoms): 93 to 143 s each on 8 vCPUs (AMD EPYC, Intel Xeon).", "relaxations of a reference crystal or molecule in each functional, in our DFT code, 8 runs (1 to 4 atoms): 4 to 18 s each on 8 vCPUs (AMD EPYC).", "a search for single sites' forms with the learned potential PET-OMat-S 1.0, which only proposes structures, 2 runs (108 atoms): 26 to 33 s each on 4 vCPUs (AMD EPYC).", "r²SCAN relaxations of one site, in our DFT code, 2 runs (108 atoms): 31 to 32 s each on 8 vCPUs (AMD EPYC)."]}